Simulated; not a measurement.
{"formula": "Ag4Au4Te", "space_group": "I4/mmm", "property": "optical response and colour of a metal", "method": {"name": "r²SCAN", "program": "dft", "known_error": "In our tests on 21 metals, its reflectance near 633 nm missed the measured one by 4 percentage points in the median, but by 19 to 28 in copper, TiN and AuAl₂, and in an earlier test by 38 in VN."}, "notes": ["The spectrum is that of independent particles, without local fields or spin–orbit coupling. The free electrons' damping isn't calculated, but taken as 0.1 eV. The transitions between bands are smeared by 0.1 eV, and their lifetimes, which would smooth peaks and dips, are left out.", "A reflectance is a flat surface's at normal incidence, and the colour is that of its mirror reflection in daylight. They and ε are means over polarisations. The film is free-standing and has that mean ε, and the sunlight is AM1.5G. The sphere is far smaller than the wavelength, and a value for a range is a mean over photon energy.", "r²SCAN puts the filled d bands of Ag and Au too high, so any transitions from them begin too low, in a true metal by some tenths of an eV.", "The lowest plasmon is taken as the first energy at which ε₁ rises through zero with an ε₂ under 2, or under 5 if that zero is sharp."], "structure": {"cell": {"a": 8.923, "c": 4.192}, "sites": [["Ag", "8h", 0.3264, 0.3264, 0], ["Au", "8i", 0.3375, 0, 0], ["Te", "2a", 0, 0, 0]], "relaxed_in": "r²SCAN", "starting_structure": "a calculated one from the Alexandria database"}, "values": {"unscreened_plasma_energy_of_free_electrons_eV": 5.35, "least_unscreened_plasma_energy_over_polarisations_eV": 5.03, "polarisation_of_plasmon_and_onset": "none, as they are those of the mean ε", "lowest_plasmon_eV": null, "interband_onset_eV": null, "reflectance_percent": {"450 nm": 61, "550 nm": 63, "633 nm": 63, "650 nm": 64}, "permittivity_at_633_nm": {"ε1": -9.3, "ε2": 17}, "interband_ε2": {"0.5 eV": 35, "0.75 eV": 45, "1 eV": 43, "1.25 eV": 40, "1.5 eV": 28, "2 eV": 16, "3 eV": 8.0, "5 eV": 5.4}, "plasmonic_quality_−ε1/ε2_at_633_nm": 0.56, "colour_CIELAB": {"L*": 83, "a*": -1, "b*": 2, "C*": 2}, "sunlight_absorbed_by_an_opaque_piece_percent": 33, "daylight_through_a_10_nm_film_percent": 26, "width_of_hyperbolic_range_eV": 0.0, "absorption_of_a_small_sphere_in_water_um2_per_um3": {"400 to 700 nm": 20, "700 to 1350 nm": 4.2}, "mean_interband_ε2_from_800_to_2500_nm": 40}, "ground_state": {"method": "r²SCAN", "program": "dft", "energy_above_hull_meV_per_atom": 92, "magnetic_order": "none"}, "notes_on_the_results": {"notes": ["The free electrons' plasma energy is 5.35 eV (5.5 across c and 5.0 along c). The mean ε₁ first rises through zero at 8.42 eV, but with an ε₂ of 2.9 that is too damped to count as a plasmon. With such a loss a zero counts only if its width is under a fifth of its energy, and this one's width is 7.50 eV. The mean ε has no plasmon up to 22 eV.", "Up to 8 eV, the mean ε₂ of the transitions between bands has a local peak of 46 at 0.8 eV. It is already over 1 at 0.3 eV, the lowest energy that is looked at, so no onset is given.", "At 633 nm, by axis, ε is −12 + 18i across c and −3.3 + 14i along c. Depending on the polarisation, it reflects 68% across c and 53% along c, a contrast of 15 points.", "The absorption of a small sphere of it in water has no strong, clear peak between 0.5 and 5 eV, but rises to 74 μm² per μm³ by 5 eV. The sphere's plasmon needs ε₁ near −3.5 and a small ε₂.", "From 5.92 eV to 6.53 eV, ε₁ is negative for one polarisation and positive for another, and that is the widest of several such stretches. But to count as hyperbolic it has to be larger in size than ε₂ in both, and no such range is 0.05 eV wide. Within that stretch it comes nearest at 6.08 eV, where ε is −0.56 + 4.3i across c and 0.21 + 4.7i along c."]}, "run_times": {"this_property": ["r²SCAN single point with independent-particle optics (9 atoms, 375 k-points, 134 bands, k·p interpolation between the k-points): 47 s on 4 vCPUs (AMD EPYC)."]}}